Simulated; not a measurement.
{"material": "amorphous SiO₂/largely crystalline HfO₂ with an oxide layer of 75% Zr and 25% Hg", "family": "dipole layers between amorphous silica and largely crystalline hafnia", "design": {"dopant": "Zr", "codopant": "Hg", "share": 25}, "added_cations_1e14_per_cm2": {"Hg": 1.81, "Zr": 5.44}, "method": "Learned potentials made this structure. NEP89 quenched the two films, and PET-MAD relaxed them, and then, with every mass set to 25 u, melted the middle of the stack at 5000 K, held it at 3200 K for 4.5 ps, cooled it to 1400 K in 9 ps and then to 100 K, and relaxed it. r²SCAN at 500 eV (PAW, Γ point, dipole correction) then relaxed it for up to 12 steps, towards 0.12 eV/Å. Atoms tagged 0 stayed where the potentials put them, and those tagged 2 moved as one body. The undoped stacks' and crystalline oxides' values were calculated beforehand in the DFT code, with the same PAW files. A threshold shift is the vacuum step of a blank, which is the same stack with a layer of HfO₂, less this stack's.", "check_against_measurements": "This method missed its check: for six elements, differences between mean shifts were 0.32 V off, where 0.25 was allowed and predicting no change gives 0.44. That supports a large change's direction, and not its size. The other quantities are unchecked. No measured shift was compared for Hg. No measured shift was compared for Zr.", "limits": "There is no silicon channel, gate metal or fixed charge, and the layer was put at the interface by hand. The potentials have no explicit long-range electrostatics. PET-MAD's energies favour large dipoles more than r²SCAN's do, so it probably exaggerates differences between layers. The slab's free faces can set its gap. The melt's height is fixed by an assumed volume for each oxide, which the added thickness mostly repeats.", "note": "This is one small glass. Its step scatters from glass to glass by 0.6 to 1.2 V, depending on the layer, so only the mean of many is a prediction. A state's shares are as the DFT code divides it among the atoms, and another division would give other shares.", "zero_of_the_shifts": "The blank only adds HfO₂ to HfO₂, which should shift nothing, yet its vacuum step lies 0.26 ± 0.05 V from that of the stack with no layer, for an unknown cause. So the zero of these shifts is unsure by about that much, and those from the blank were mostly more negative than the measured ones.", "threshold_shift_of_all_cells_V": {"mean": -0.465, "standard_error": 0.078, "cells": 104, "mean_from_the_stack_with_no_layer": -0.166}, "r2SCAN": {"vacuum_step_hafnia_less_silica_eV": 1.005, "slab_gap_eV": 0.774, "highest_filled_state_shares": {"O": 0.96, "Si": 0.0, "Hf": 0.04, "Zr": 0.0, "Hg": 0.0}, "lowest_empty_state_shares": {"O": 0.48, "Si": 0.02, "Hf": 0.0, "Zr": 0.02, "Hg": 0.47}, "threshold_shift_V": -2.598, "largest_force_left_eV_per_angstrom": 1.069, "dopants": {"Hg": {"effective_coordination_number": 3.06, "oxygen_bond_angstrom": 2.251, "share_of_its_oxygens_on_Si": 0.29, "share_of_its_oxygens_on_Hf": 0.57}, "Zr": {"effective_coordination_number": 4.82, "oxygen_bond_angstrom": 2.041, "share_of_its_oxygens_on_Si": 0.22, "share_of_its_oxygens_on_Hf": 0.74}}, "Si_O_Si_bridges": 41, "oxygens_on_one_Si": 13, "O_O_bonds": 0}, "structure_from_the_learned_potentials": {"cell_angstrom": [10.5, 10.5, 29.0], "elements": "O O O Si O Si O Si O O O Si Si O Si O Si O O Si O O O Si Si O O O Si Si O Si O Si O Si O Si O Si O O Si O Si O O O O Si O O O O O O O O O O Si O Si O Si O O O O O Si O O O O O Hf O Hf Hf Hf Hf O O O O Hf O O Hf O O Hf O O Hf O O Hf O O O Hf O O O O Hf O Hf Hf O O O Hf O Hf O Hf O Hf O O Hf O O O O O O O O O O Hf Hf O Hf O Hf O O Hf O Zr O O Zr O Hg Zr O Zr O O Zr O O O O O O O Hg Zr O", "tags": "0001011001011100000101101101110001101010100110110100101011000011010100011111211122112121222222122211211121212212221112121112222121121121221221121111111111111111111111", "positions_angstrom": [[5.747, 2.725, 7.654], [1.735, 3.892, 5.685], [0.318, 4.396, 7.832], [6.478, 2.772, 9.14], [6.294, 5.914, 7.514], [5.001, 4.036, 11.656], [0.619, 4.269, 10.532], [0.259, 4.372, 6.205], [9.318, 0.576, 5.424], [5.701, 5.488, 11.595], [5.131, 6.697, 5.418], [9.827, 9.987, 10.82], [0.673, 5.073, 9.228], [0.389, 8.672, 14.124], [8.843, 1.992, 6.084], [10.344, 5.91, 5.801], [7.461, 5.685, 8.616], [9.013, 8.357, 6.064], [1.593, 8.544, 7.788], [6.831, 10.348, 10.435], [6.5, 4.325, 5.463], [5.767, 9.272, 9.714], [6.902, 2.1, 14.773], [5.953, 2.95, 6.065], [1.557, 8.163, 9.359], [6.355, 7.891, 12.277], [3.918, 0.04, 8.65], [10.225, 10.318, 12.318], [6.886, 6.576, 11.512], [4.332, 8.993, 9.01], [9.634, 3.344, 5.594], [9.035, 6.769, 6.266], [1.346, 0.962, 8.456], [0.378, 10.274, 13.838], [3.094, 4.502, 13.983], [6.416, 5.857, 5.885], [0.404, 8.902, 10.197], [2.049, 9.017, 6.305], [6.976, 1.237, 9.502], [10.226, 0.905, 8.487], [7.214, 6.614, 9.897], [4.352, 7.884, 7.757], [3.193, 3.701, 6.413], [1.206, 6.551, 9.27], [8.672, 5.524, 13.585], [0.735, 9.336, 5.448], [3.068, 8.422, 9.921], [8.824, 3.953, 13.268], [9.304, 1.963, 7.653], [5.488, 2.922, 14.627], [8.743, 6.346, 7.838], [9.842, 10.011, 7.76], [1.844, 0.458, 13.99], [4.4, 3.028, 5.5], [8.285, 9.552, 10.517], [3.531, 5.275, 6.894], [5.525, 3.169, 10.358], [5.482, 3.414, 13.061], [7.236, 1.981, 5.749], [2.794, 10.474, 6.413], [9.833, 9.723, 6.16], [7.792, 6.409, 5.31], [0.808, 7.102, 14.072], [5.283, 4.046, 15.831], [3.943, 6.858, 6.521], [9.913, 0.918, 10.041], [7.516, 4.09, 8.933], [2.112, 1.473, 16.412], [2.828, 7.73, 5.707], [3.059, 2.506, 7.536], [2.815, 0.906, 7.765], [6.444, 0.168, 11.963], [7.044, 7.943, 17.9], [3.776, 8.227, 18.285], [2.1, 5.437, 19.735], [4.377, 0.266, 17.609], [0.308, 5.488, 23.259], [2.113, 4.168, 16.267], [0.46, 1.329, 19.53], [1.702, 9.058, 18.253], [2.059, 8.152, 22.155], [7.307, 5.488, 23.259], [7.289, 5.453, 17.565], [0.855, 3.134, 13.513], [7.309, 6.741, 21.676], [7.205, 2.896, 18.074], [9.057, 8.152, 22.158], [5.537, 2.748, 19.999], [7.306, 4.017, 21.872], [5.555, 2.901, 22.162], [0.307, 9.267, 21.872], [9.056, 4.34, 23.687], [7.309, 0.236, 23.265], [7.305, 1.49, 21.684], [5.47, 0.21, 19.971], [0.308, 0.235, 23.266], [5.562, 9.589, 23.687], [2.058, 4.338, 23.689], [2.227, 2.717, 14.918], [2.1, 2.653, 20.028], [7.31, 9.269, 21.868], [5.622, 7.938, 20.078], [6.917, 6.898, 16.084], [2.201, 0.176, 19.489], [5.552, 1.533, 23.638], [9.048, 2.32, 19.937], [2.056, 6.781, 23.627], [0.183, 6.54, 19.522], [5.557, 6.784, 23.629], [3.806, 5.488, 23.258], [5.544, 4.092, 18.047], [3.804, 4.015, 21.869], [9.055, 9.587, 23.69], [9.059, 1.531, 23.638], [8.858, 2.489, 14.573], [0.276, 7.744, 17.982], [2.015, 4.023, 18.284], [2.055, 1.528, 23.64], [7.356, 6.631, 19.48], [5.555, 4.343, 23.683], [3.844, 1.399, 19.45], [0.261, 5.151, 18.009], [3.756, 5.465, 17.741], [2.055, 2.898, 22.164], [0.307, 6.74, 21.674], [3.808, 6.741, 21.674], [2.06, 9.586, 23.685], [7.331, 0.053, 18.233], [9.06, 6.782, 23.631], [5.059, 6.968, 15.699], [1.953, 7.907, 20.05], [0.307, 1.488, 21.682], [10.449, 10.344, 18.304], [5.564, 5.459, 19.557], [9.055, 2.9, 22.163], [3.782, 6.647, 19.511], [3.804, 1.489, 21.682], [5.56, 8.152, 22.155], [2.169, 9.219, 16.37], [3.81, 0.236, 23.265], [3.812, 9.268, 21.871], [8.895, 5.273, 19.666], [7.147, 1.501, 19.544], [0.307, 4.015, 21.872], [9.141, 3.892, 18.098], [1.347, 6.508, 12.638], [9.006, 7.798, 20.084], [3.39, 0.055, 15.76], [3.412, 4.116, 11.39], [3.141, 0.815, 11.612], [6.394, 9.387, 13.588], [7.539, 8.756, 15.242], [1.75, 4.559, 12.424], [7.436, 5.782, 14.559], [4.158, 1.96, 14.737], [5.601, 9.333, 18.497], [8.34, 6.216, 12.14], [3.852, 2.931, 18.137], [9.757, 0.618, 14.697], [9.218, 3.472, 16.125], [4.741, 9.705, 14.399], [9.955, 6.217, 14.315], [0.369, 2.706, 18.154], [8.959, 9.666, 16.845], [3.483, 5.673, 15.642], [1.961, 6.817, 15.152]]}, "structure_after_r2SCAN": {"cell_angstrom": [10.5, 10.5, 29.0], "elements": "O O O Si O Si O Si O O O Si Si O Si O Si O O Si O O O Si Si O O O Si Si O Si O Si O Si O Si O Si O O Si O Si O O O O Si O O O O O O O O O O Si O Si O Si O O O O O Si O O O O O Hf O Hf Hf Hf Hf O O O O Hf O O Hf O O Hf O O Hf O O Hf O O O Hf O O O O Hf O Hf Hf O O O Hf O Hf O Hf O Hf O O Hf O O O O O O O O O O Hf Hf O Hf O Hf O O Hf O Zr O O Zr O Hg Zr O Zr O O Zr O O O O O O O Hg Zr O", "tags": "0001011001011100000101101101110001101010100110110100101011000011010100011111211122112121222222122211211121212212221112121112222121121121221221121111111111111111111111", "positions_angstrom": [[5.747, 2.725, 7.654], [1.735, 3.892, 5.685], [0.318, 4.396, 7.832], [6.475, 2.767, 9.135], [6.294, 5.914, 7.514], [4.784, 3.899, 11.565], [0.213, 4.39, 10.5], [0.259, 4.372, 6.205], [9.318, 0.576, 5.424], [5.449, 5.38, 11.629], [5.131, 6.697, 5.418], [9.648, 9.806, 10.626], [0.526, 5.127, 9.213], [-0.184, 8.058, 13.95], [8.843, 1.992, 6.084], [10.344, 5.91, 5.801], [7.461, 5.685, 8.616], [9.013, 8.357, 6.064], [1.593, 8.544, 7.788], [6.82, 10.275, 10.339], [6.5, 4.325, 5.463], [5.694, 9.212, 9.719], [6.241, 1.24, 14.456], [5.953, 2.95, 6.065], [1.534, 8.108, 9.328], [6.46, 7.677, 12.313], [3.918, 0.04, 8.65], [9.616, 9.812, 12.218], [6.759, 6.313, 11.517], [4.307, 8.997, 8.98], [9.634, 3.344, 5.594], [9.035, 6.769, 6.266], [1.346, 0.962, 8.456], [-0.197, 9.656, 13.687], [2.772, 4.132, 13.812], [6.416, 5.857, 5.885], [0.361, 8.786, 10.154], [2.049, 9.017, 6.305], [6.942, 1.216, 9.483], [10.226, 0.905, 8.487], [7.103, 6.538, 9.918], [4.352, 7.884, 7.757], [3.193, 3.701, 6.413], [1.314, 6.494, 9.219], [8.565, 4.822, 13.399], [0.735, 9.336, 5.448], [3.024, 8.486, 9.977], [8.468, 3.223, 13.138], [9.304, 1.963, 7.653], [4.956, 2.303, 14.332], [8.743, 6.346, 7.838], [9.842, 10.011, 7.76], [1.346, -0.264, 13.6], [4.4, 3.028, 5.5], [8.194, 9.422, 10.048], [3.531, 5.275, 6.894], [5.459, 3.136, 10.295], [5.16, 3.102, 12.912], [7.236, 1.981, 5.749], [2.794, 10.474, 6.413], [9.833, 9.723, 6.16], [7.792, 6.409, 5.31], [0.648, 6.646, 13.823], [4.737, 3.266, 15.624], [3.943, 6.858, 6.521], [9.94, 0.806, 10.056], [7.516, 4.09, 8.933], [1.597, 1.017, 15.95], [2.828, 7.73, 5.707], [3.059, 2.506, 7.536], [2.815, 0.906, 7.765], [6.578, -0.056, 11.908], [6.452, 7.257, 17.721], [3.16, 7.518, 18.011], [1.492, 4.722, 19.407], [3.822, -0.356, 17.417], [-0.344, 4.77, 23.062], [1.559, 3.68, 15.988], [-0.153, 0.622, 19.373], [1.126, 8.336, 18.064], [1.407, 7.434, 21.957], [6.655, 4.77, 23.062], [6.614, 4.745, 17.39], [0.777, 2.693, 12.914], [6.656, 6.023, 21.478], [6.569, 2.171, 17.907], [8.405, 7.434, 21.96], [4.89, 2.048, 19.79], [6.654, 3.299, 21.674], [4.902, 2.183, 21.964], [-0.346, 8.549, 21.674], [8.404, 3.622, 23.489], [6.657, -0.482, 23.068], [6.653, 0.772, 21.486], [4.809, -0.496, 19.798], [-0.345, -0.483, 23.068], [4.91, 8.871, 23.489], [1.405, 3.62, 23.491], [1.831, 2.362, 14.544], [1.448, 1.955, 19.822], [6.658, 8.551, 21.671], [4.966, 7.229, 19.86], [6.506, 6.202, 15.975], [1.608, -0.518, 19.242], [4.9, 0.815, 23.44], [8.425, 1.61, 19.711], [1.403, 6.063, 23.429], [-0.44, 5.837, 19.289], [4.905, 6.065, 23.432], [3.154, 4.77, 23.06], [4.92, 3.371, 17.964], [3.152, 3.297, 21.672], [8.403, 8.869, 23.492], [8.407, 0.813, 23.44], [8.189, 1.785, 14.43], [-0.264, 7.025, 17.728], [1.334, 3.296, 17.994], [1.402, 0.81, 23.442], [6.73, 5.908, 19.339], [4.902, 3.624, 23.486], [3.2, 0.741, 19.308], [-0.424, 4.402, 17.797], [3.309, 4.813, 17.536], [1.403, 2.18, 21.967], [-0.345, 6.022, 21.476], [3.155, 6.023, 21.476], [1.408, 8.868, 23.487], [6.697, -0.667, 18.083], [8.408, 6.063, 23.434], [4.73, 6.285, 15.304], [1.334, 7.189, 19.828], [-0.345, 0.77, 21.485], [9.852, 9.588, 18.232], [4.938, 4.734, 19.452], [8.403, 2.182, 21.966], [3.167, 5.95, 19.324], [3.152, 0.771, 21.484], [4.908, 7.434, 21.958], [1.549, 8.837, 16.166], [3.157, -0.483, 23.067], [3.16, 8.55, 21.673], [8.246, 4.537, 19.486], [6.506, 0.78, 19.376], [-0.345, 3.297, 21.674], [8.504, 3.115, 17.996], [1.509, 6.474, 12.41], [8.374, 7.075, 19.848], [2.852, -0.393, 15.672], [3.223, 4.011, 11.154], [2.853, -1.602, 12.515], [6.283, 9.177, 13.582], [7.105, 8.288, 15.185], [1.577, 4.376, 12.21], [7.588, 5.327, 14.576], [3.611, 1.382, 14.148], [4.985, 8.642, 18.35], [8.089, 5.572, 12.021], [3.19, 2.252, 17.932], [9.288, 0.05, 14.578], [8.482, 2.727, 15.973], [4.342, 9.174, 14.04], [10.133, 5.302, 13.695], [-0.237, 1.932, 17.903], [8.415, 8.855, 16.892], [3.068, 5.176, 15.56], [1.651, 6.447, 15.06]]}, "run_times": ["melt and quench of 2 cells with the learned potential PET-MAD, 64 runs (166 atoms): 2,075 to 6,027 s each on 4 vCPUs (AMD EPYC, Intel Xeon).", "r²SCAN relaxation, 120 runs (166 atoms): 161 to 1,134 s each on 16 vCPUs (AMD EPYC, Intel Xeon).", "HSE06 single point, 3 runs (166 atoms): 475 to 554 s each on 16 vCPUs (AMD EPYC)."]}